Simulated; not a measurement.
{"material": "amorphous SiO₂/largely crystalline HfO₂ with an oxide layer of 50% B and 50% Ce", "family": "dipole layers between amorphous silica and largely crystalline hafnia", "design": {"dopant": "B", "codopant": "Ce", "share": 50}, "added_cations_1e14_per_cm2": {"B": 3.63, "Ce": 3.63}, "method": "Learned potentials made this structure. NEP89 quenched the two films, and PET-MAD relaxed them, and then, with every mass set to 25 u, melted the middle of the stack at 5000 K, held it at 3200 K for 4.5 ps, cooled it to 1400 K in 9 ps and then to 100 K, and relaxed it. r²SCAN at 500 eV (PAW, Γ point, dipole correction) then relaxed it for up to 12 steps, towards 0.12 eV/Å. Atoms tagged 0 stayed where the potentials put them, and those tagged 2 moved as one body. The undoped stacks' and crystalline oxides' values were calculated beforehand in the DFT code, with the same PAW files. A threshold shift is the vacuum step of a blank, which is the same stack with a layer of HfO₂, less this stack's.", "check_against_measurements": "This method missed its check: for six elements, differences between mean shifts were 0.32 V off, where 0.25 was allowed and predicting no change gives 0.44. That supports a large change's direction, and not its size. The other quantities are unchecked. No measured shift was compared for B. No measured shift was compared for Ce.", "limits": "There is no silicon channel, gate metal or fixed charge, and the layer was put at the interface by hand. The potentials have no explicit long-range electrostatics. PET-MAD's energies favour large dipoles more than r²SCAN's do, so it probably exaggerates differences between layers. The slab's free faces can set its gap. The melt's height is fixed by an assumed volume for each oxide, which the added thickness mostly repeats.", "note": "This is one small glass. Its step scatters from glass to glass by 0.6 to 1.2 V, depending on the layer, so only the mean of many is a prediction. A state's shares are as the DFT code divides it among the atoms, and another division would give other shares.", "zero_of_the_shifts": "The blank only adds HfO₂ to HfO₂, which should shift nothing, yet its vacuum step lies 0.26 ± 0.05 V from that of the stack with no layer, for an unknown cause. So the zero of these shifts is unsure by about that much, and those from the blank were mostly more negative than the measured ones.", "threshold_shift_of_all_cells_V": {"mean": -0.518, "standard_error": 0.064, "cells": 124, "mean_from_the_stack_with_no_layer": -0.257}, "r2SCAN": {"vacuum_step_hafnia_less_silica_eV": -1.182, "slab_gap_eV": 1.56, "highest_filled_state_shares": {"O": 0.94, "Si": 0.0, "Hf": 0.05, "Ce": 0.0, "B": 0.0}, "lowest_empty_state_shares": {"O": 0.03, "Si": 0.0, "Hf": 0.0, "Ce": 0.97, "B": 0.0}, "threshold_shift_V": -0.094, "largest_force_left_eV_per_angstrom": 0.081, "dopants": {"B": {"effective_coordination_number": 2.97, "oxygen_bond_angstrom": 1.369, "share_of_its_oxygens_on_Si": 0.4, "share_of_its_oxygens_on_Hf": 0.3}, "Ce": {"effective_coordination_number": 4.71, "oxygen_bond_angstrom": 2.204, "share_of_its_oxygens_on_Si": 0.42, "share_of_its_oxygens_on_Hf": 0.53}}, "Si_O_Si_bridges": 42, "oxygens_on_one_Si": 12, "O_O_bonds": 0}, "structure_from_the_learned_potentials": {"cell_angstrom": [10.5, 10.5, 29.0], "elements": "O O O O O O Si O Si Si Si O O O O O Si Si Si O O O O O O Si Si Si O O O Si O O O O Si O O O O Si O O O O Si Si O O Si Si O O Si O O O O O Si Si Si Si O O O Si O O O Si O O Hf O O Hf Hf Hf O O O Hf O O O O Hf O O O Hf O O Hf O O O O Hf O Hf O O Hf O O O O O O Hf Hf Hf O Hf Hf O O O Hf Hf O Hf O O O Hf O Hf O O O O O O O O Hf Hf O O Hf O Ce Ce O Ce B O B O O O Ce O O O O O B B O O O", "tags": "0100011001001011101011011001110111101000011011110111000011000001101010102222111211211221221221212221112212222111221111111222111212112121212222111111111111111111111111", "positions_angstrom": [[2.609, 7.785, 8.21], [9.358, 5.887, 12.089], [5.663, 5.964, 8.427], [4.306, 8.141, 6.262], [8.296, 1.01, 6.098], [8.21, 8.278, 11.922], [3.532, 2.795, 13.431], [8.242, 5.737, 7.422], [5.286, 4.387, 8.361], [9.851, 4.314, 11.948], [10.488, 8.053, 6.376], [6.395, 3.799, 7.351], [3.387, 7.558, 20.2], [2.153, 3.563, 5.642], [5.007, 3.833, 9.853], [1.384, 9.826, 9.242], [3.583, 4.217, 10.592], [8.825, 5.439, 5.935], [1.296, 8.22, 9.005], [3.838, 4.085, 7.699], [4.813, 0.513, 10.383], [3.715, 3.544, 12.048], [0.274, 1.742, 5.932], [2.209, 1.797, 13.483], [7.273, 6.493, 13.618], [6.728, 1.001, 6.428], [0.624, 3.317, 6.176], [6.368, 5.955, 14.839], [7.915, 7.302, 9.554], [9.553, 9.67, 10.235], [6.477, 1.127, 8.056], [5.854, 0.097, 9.201], [8.698, 3.335, 12.538], [7.03, 9.779, 9.953], [6.943, 0.495, 14.21], [6.797, 8.0, 7.446], [0.752, 3.297, 9.393], [1.538, 8.068, 5.858], [9.853, 0.628, 8.126], [2.889, 5.972, 6.186], [6.051, 10.086, 6.005], [2.784, 7.176, 11.199], [0.537, 1.731, 9.93], [4.785, 4.361, 5.282], [4.909, 6.677, 14.668], [2.356, 6.946, 12.72], [5.343, 0.306, 14.087], [0.066, 0.232, 9.484], [9.567, 6.902, 5.638], [2.264, 3.658, 9.849], [8.194, 8.729, 10.358], [8.587, 7.05, 12.895], [9.976, 4.324, 5.606], [4.895, 9.647, 8.326], [7.15, 6.618, 8.239], [6.222, 2.207, 5.445], [9.673, 7.48, 14.078], [1.371, 7.417, 10.393], [7.487, 4.775, 5.172], [0.604, 3.731, 7.73], [3.409, 4.463, 6.165], [5.507, 8.925, 7.008], [6.265, 3.812, 5.731], [4.059, 10.003, 11.442], [3.526, 5.832, 10.662], [0.049, 7.833, 8.027], [0.683, 4.252, 12.899], [2.859, 7.511, 6.626], [10.204, 4.117, 10.341], [9.984, 9.557, 6.027], [1.06, 10.2, 13.506], [9.77, 0.587, 6.519], [8.778, 3.704, 21.813], [1.786, 8.956, 21.82], [7.029, 10.369, 22.299], [3.529, 1.31, 23.828], [8.799, 4.716, 18.03], [5.044, 8.919, 19.655], [1.749, 3.629, 19.618], [5.28, 2.456, 23.401], [3.242, 3.816, 14.664], [5.514, 4.182, 18.041], [3.534, 9.001, 23.779], [0.056, 1.0, 18.653], [6.827, 2.18, 19.695], [1.782, 6.234, 22.011], [7.032, 6.56, 23.823], [10.4, 4.897, 20.071], [7.03, 5.119, 22.297], [1.781, 3.706, 21.816], [1.107, 2.653, 17.872], [5.284, 3.702, 21.814], [3.53, 10.368, 22.302], [7.072, 4.802, 20.13], [8.78, 8.953, 21.817], [7.016, 5.803, 18.217], [0.032, 6.56, 23.825], [5.279, 0.982, 22.013], [7.031, 1.311, 23.823], [0.073, 2.344, 20.136], [4.872, 3.486, 16.203], [9.037, 10.067, 18.138], [8.78, 2.457, 23.398], [3.532, 3.751, 23.773], [3.644, 4.914, 20.102], [1.783, 7.705, 23.403], [1.781, 0.983, 22.012], [0.03, 1.311, 23.826], [3.533, 6.558, 23.824], [0.344, 7.722, 19.244], [6.183, 4.322, 14.742], [3.391, 2.442, 19.607], [0.031, 10.37, 22.301], [3.531, 5.119, 22.297], [8.963, 8.799, 19.67], [0.658, 4.707, 15.852], [1.948, 8.966, 19.659], [3.422, 10.482, 16.966], [3.27, 8.443, 17.96], [5.557, 7.085, 18.81], [2.651, 6.966, 15.424], [5.282, 7.706, 23.399], [1.781, 2.456, 23.401], [0.03, 9.002, 23.776], [3.576, 6.368, 18.58], [3.562, 10.15, 20.258], [9.656, 2.137, 15.198], [8.781, 0.98, 22.011], [10.337, 6.091, 18.116], [5.279, 8.954, 21.814], [5.123, 3.3, 19.814], [7.034, 9.656, 19.993], [5.282, 6.231, 22.008], [1.77, 5.382, 18.355], [7.028, 9.002, 23.773], [7.016, 6.251, 16.279], [7.031, 3.753, 23.775], [6.481, 2.229, 16.355], [0.028, 3.753, 23.772], [0.031, 5.121, 22.298], [8.782, 7.706, 23.402], [8.782, 6.232, 22.011], [4.134, 5.582, 16.624], [8.782, 3.499, 19.694], [4.53, 10.181, 15.323], [1.228, 5.953, 14.192], [1.211, 2.714, 15.704], [4.979, 9.957, 12.76], [7.133, 0.848, 17.982], [3.887, 6.444, 15.554], [10.363, 9.335, 15.397], [9.993, 8.027, 15.35], [1.76, 10.476, 18.273], [0.073, 10.096, 20.221], [3.761, 8.476, 10.967], [7.82, 2.468, 14.361], [4.84, 1.909, 13.844], [10.154, 7.181, 16.377], [1.66, 0.33, 15.71], [2.639, 0.206, 11.809], [8.436, 7.125, 18.778], [1.967, 0.546, 12.931], [0.853, 10.119, 14.878], [3.606, 2.013, 16.697], [5.178, 10.311, 18.095], [8.89, 2.107, 18.178]]}, "structure_after_r2SCAN": {"cell_angstrom": [10.5, 10.5, 29.0], "elements": "O O O O O O Si O Si Si Si O O O O O Si Si Si O O O O O O Si Si Si O O O Si O O O O Si O O O O Si O O O O Si Si O O Si Si O O Si O O O O O Si Si Si Si O O O Si O O O Si O O Hf O O Hf Hf Hf O O O Hf O O O O Hf O O O Hf O O Hf O O O O Hf O Hf O O Hf O O O O O O Hf Hf Hf O Hf Hf O O O Hf Hf O Hf O O O Hf O Hf O O O O O O O O Hf Hf O O Hf O Ce Ce O Ce B O B O O O Ce O O O O O B B O O O", "tags": "0100011001001011101011011001110111101000011011110111000011000001101010102222111211211221221221212221112212222111221111111222111212112121212222111111111111111111111111", "positions_angstrom": [[2.609, 7.785, 8.21], [9.504, 6.015, 12.209], [5.663, 5.964, 8.427], [4.306, 8.141, 6.262], [8.296, 1.01, 6.098], [8.216, 8.34, 11.891], [3.547, 2.931, 13.395], [8.242, 5.737, 7.422], [5.286, 4.387, 8.361], [9.917, 4.41, 11.964], [10.488, 8.053, 6.376], [6.395, 3.799, 7.351], [3.315, 7.914, 20.13], [2.153, 3.563, 5.642], [5.014, 3.837, 9.85], [1.392, 9.865, 9.2], [3.586, 4.281, 10.546], [8.825, 5.439, 5.935], [1.298, 8.254, 8.991], [3.838, 4.085, 7.699], [4.822, 0.562, 10.367], [3.726, 3.714, 12.036], [0.274, 1.742, 5.932], [2.241, 1.918, 13.413], [7.278, 6.599, 13.576], [6.728, 1.001, 6.428], [0.624, 3.317, 6.176], [6.324, 6.146, 14.793], [7.924, 7.311, 9.546], [9.568, 9.687, 10.216], [6.477, 1.127, 8.056], [5.85, 0.107, 9.195], [8.716, 3.493, 12.539], [7.031, 9.792, 9.934], [6.926, 0.63, 14.22], [6.797, 8.0, 7.446], [0.752, 3.332, 9.398], [1.538, 8.068, 5.858], [9.853, 0.628, 8.126], [2.889, 5.972, 6.186], [6.051, 10.086, 6.005], [2.848, 7.232, 11.129], [0.504, 1.771, 9.94], [4.785, 4.361, 5.282], [4.861, 6.847, 14.585], [2.506, 6.95, 12.657], [5.328, 0.446, 14.059], [0.074, 0.261, 9.48], [9.567, 6.902, 5.638], [2.272, 3.666, 9.842], [8.203, 8.753, 10.325], [8.609, 7.172, 12.911], [9.976, 4.324, 5.606], [4.895, 9.647, 8.326], [7.15, 6.618, 8.239], [6.222, 2.207, 5.445], [9.63, 7.709, 14.093], [1.392, 7.5, 10.407], [7.487, 4.775, 5.172], [0.604, 3.731, 7.73], [3.409, 4.463, 6.165], [5.507, 8.925, 7.008], [6.265, 3.812, 5.731], [4.073, 10.061, 11.435], [3.536, 5.898, 10.505], [0.049, 7.833, 8.027], [0.757, 4.317, 12.885], [2.859, 7.511, 6.626], [10.239, 4.2, 10.354], [9.984, 9.557, 6.027], [1.022, 10.373, 13.494], [9.77, 0.587, 6.519], [8.717, 4.074, 21.782], [1.724, 9.325, 21.789], [6.968, 10.739, 22.267], [3.468, 1.679, 23.796], [8.724, 5.06, 18.027], [4.998, 9.232, 19.657], [1.696, 3.976, 19.567], [5.219, 2.826, 23.37], [3.264, 3.943, 14.63], [5.535, 4.453, 17.983], [3.473, 9.37, 23.747], [-0.004, 1.363, 18.614], [6.763, 2.524, 19.698], [1.721, 6.603, 21.979], [6.97, 6.93, 23.791], [10.328, 5.261, 20.057], [6.969, 5.489, 22.266], [1.72, 4.076, 21.785], [1.064, 2.988, 17.811], [5.222, 4.072, 21.783], [3.469, 10.738, 22.27], [6.985, 5.166, 20.095], [8.719, 9.323, 21.785], [6.934, 6.146, 18.176], [-0.029, 6.93, 23.794], [5.218, 1.352, 21.982], [6.97, 1.68, 23.792], [0.019, 2.716, 20.088], [4.841, 3.721, 16.192], [8.974, 10.407, 18.123], [8.718, 2.827, 23.367], [3.471, 4.121, 23.741], [3.59, 5.29, 20.032], [1.722, 8.074, 23.371], [1.72, 1.353, 21.981], [-0.031, 1.681, 23.794], [3.471, 6.928, 23.792], [0.25, 8.085, 19.29], [6.157, 4.513, 14.727], [3.339, 2.811, 19.587], [-0.03, 10.74, 22.27], [3.47, 5.489, 22.265], [8.907, 9.154, 19.659], [0.64, 4.902, 15.678], [1.875, 9.336, 19.636], [3.365, 10.728, 16.939], [3.088, 8.737, 17.864], [5.454, 7.425, 18.719], [2.588, 7.153, 15.333], [5.22, 8.075, 23.367], [1.72, 2.826, 23.369], [-0.031, 9.371, 23.745], [3.461, 6.741, 18.485], [3.513, 10.485, 20.213], [9.618, 2.316, 15.17], [8.719, 1.35, 21.979], [10.242, 6.449, 18.205], [5.218, 9.324, 21.782], [5.065, 3.684, 19.792], [6.974, 10.016, 19.971], [5.22, 6.601, 21.977], [1.672, 5.721, 18.303], [6.967, 9.372, 23.742], [6.949, 6.523, 16.223], [6.97, 4.123, 23.743], [6.433, 2.433, 16.306], [-0.033, 4.122, 23.74], [-0.031, 5.49, 22.267], [8.72, 8.075, 23.37], [8.72, 6.602, 21.979], [4.067, 5.806, 16.567], [8.693, 3.837, 19.672], [4.47, 10.394, 15.295], [1.152, 6.179, 14.056], [1.199, 2.944, 15.623], [4.989, 10.042, 12.758], [7.064, 1.149, 18.007], [3.826, 6.636, 15.466], [10.333, 9.559, 15.413], [9.955, 8.252, 15.366], [1.703, 10.839, 18.25], [0.01, 10.478, 20.19], [3.814, 8.542, 10.924], [7.774, 2.629, 14.348], [4.865, 2.04, 13.745], [10.093, 7.415, 16.396], [1.608, 0.576, 15.678], [2.64, 0.234, 11.804], [8.337, 7.487, 18.764], [1.975, 0.661, 12.9], [0.809, 10.339, 14.862], [3.577, 2.253, 16.691], [5.123, 10.557, 18.064], [8.804, 2.444, 18.166]]}, "run_times": ["melt and quench of 2 cells with the learned potential PET-MAD, 64 runs (166 atoms): 3,548 to 6,232 s each on 4 vCPUs (AMD EPYC, Intel Xeon).", "r²SCAN relaxation, 127 runs (166 atoms): 503 to 9,206 s each on 16 vCPUs (AMD EPYC, Intel Xeon).", "HSE06 single point, 4 runs (166 atoms): 653 to 1,732 s each on 16 vCPUs (AMD EPYC, Intel Xeon)."]}